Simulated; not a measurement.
{"formula": "La2IrZn", "space_group": "Amm2", "property": "plasma frequency and Fermi velocity", "method": {"name": "r²SCAN", "program": "The DFT code and BoltzTraP2 26.3.1", "known_error": "In our tests on 28 metals, its plasma frequencies missed the measured ones by 13% in the median and were mostly too high, most of all in the magnets Fe and FeSn, at 1.7 and 2.6 times the measured."}, "notes": ["BoltzTraP2 interpolated the bands from 808 irreducible k-points. The sums over the Fermi surface are at 300 K, without spin–orbit coupling. The plasma frequency is Drude's, unscreened. All electrons are taken to have one mean free path λ, which isn't calculated. Correlations that make electrons heavier are left out."], "structure": {"cell": {"a": 4.519, "b": 4.103, "c": 11.123}, "sites": [["La", "2a", 0, 0, 0], ["La", "2b", 0.5, 0, 0.2716], ["Ir", "2a", 0, 0, 0.6951], ["Zn", "2b", 0.5, 0, 0.5672]], "relaxed_in": "r²SCAN", "starting_structure": "a calculated one from the Alexandria database"}, "values": {"plasma_frequency_eV": 3.59, "rms_fermi_velocity_1e5_m_per_s": 4.32, "resistivity_times_mean_free_path_1e-16_ohm_m2": 17.4, "lowest_plasma_frequency_eV": 3.14, "highest_plasma_frequency_eV": 3.84, "resistivity_times_mean_free_path_along_best_axis_1e-16_ohm_m2": 15.5, "resistivity_times_mean_free_path_along_worst_axis_1e-16_ohm_m2": 22.8}, "ground_state": {"method": "r²SCAN", "program": "dft", "energy_above_hull_meV_per_atom": 52, "magnetic_order": "none"}, "notes_on_the_results": {"notes": ["The plasma frequency is 3.84 eV along b, 3.74 along a and 3.14 along c, with a root mean square of 3.59. On their own k-mesh, these sums have 0.68 states per eV and atom at the Fermi level.", "The resistivity times λ is 15.5 × 10⁻¹⁶ Ω m² along a, 15.6 along b and 22.8 along c, with a harmonic mean of 17.4.", "The remaining notes are on the crystal's structure and ground state.", "Another structure of this formula, one from Alexandria in space group P2_1/m, lies 37 meV per atom below the crystal."]}, "run_times": {"this_property": ["r²SCAN single point with band energies, 4 runs (4 atoms, 480 k-points): from 17 s (bands at 136 k-points) to 44 s (bands at 320 k-points) on 4 vCPUs (Intel Xeon), summing to 2.0 min.", "r²SCAN single point with band energies (4 atoms, 480 k-points, bands at 808 k-points): 7 s on 16 vCPUs (AMD EPYC).", "BoltzTraP2, band interpolation and Boltzmann transport, 3 runs (4 atoms, 3 bands): from 2 s (335 irreducible k-points) to 6 s (808 irreducible k-points) on 4 vCPUs, summing to 11 s.", "Together these used 11 vCPU-minutes."]}}